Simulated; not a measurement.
{"formula": "Na2CeUTe4", "space_group": "P2/m", "property": "magnetic ground state among collinear orders", "method": {"name": "r²SCAN+rVV10", "program": "dft", "known_error": "On compounds of Ce, Yb and the actinides in our tests, it told rightly whether a magnet has a net moment or is an antiferromagnet in 29 of 41, and gave moments to 30 of 43 that have no magnetic order. Its competing phases and elements may have used any of our builds. Put on one zero, their energies agreed within 0.13 meV per atom in nine of ten, but about one magnetic run in fifty ended in another state."}, "notes": ["The moments are spins alone, and a site's is that within a sphere whose radius is about 0.4 of its atom's shortest bond.", "The values with spin–orbit coupling rest on a further run, with no atom moved and the spins started along c. All the others leave it out. A small change in Ce's spin doesn't show that the coupling matters little.", "r²SCAN leaves the 4f electron of trivalent Ce at the Fermi level, which can make an insulator a metal. A partly filled 4f shell has several states in r²SCAN, and a calculation can end in one that is up to 0.1 eV per atom above the lowest.", "A partly filled 5f shell has several states in r²SCAN, and a calculation can end in one that is up to 0.1 eV per atom above the lowest, with another gap and another ranking of the magnetic orders.", "The moments on uranium are the spins alone, without the orbital moment, which opposes the spin and is usually as large or larger. The real moments on uranium, and their order, may be quite different, or they may vanish.", "The fillings of the 5f orbitals in these states weren't compared, so some of the difference between them may not be a coupling of the spins.", "Beside the open 4f shell of trivalent Ce, Eu or Yb, the gap in r²SCAN+rVV10 usually opens at the 4f levels, and was 4 to 8 times too narrow in our tests on five oxides.", "With spin–orbit coupling a gap in r²SCAN+rVV10 is usually too narrow, so it needn't be nearer the real one than the gap without.", "The moment on Ce is the spin alone, without the orbital moment, which opposes the spin and is usually larger."], "caution": "Some of these results are doubtful; see the notes after them.", "structure": {"cell": {"a": 7.877, "b": 4.554, "c": 7.864, "beta": 109.48}, "sites": [["Na", "1a", 0, 0, 0], ["Na", "1e", 0.5, 0.5, 0], ["Ce", "1f", 0, 0.5, 0.5], ["U", "1g", 0.5, 0, 0.5], ["Te", "2m", 0.25, 0, 0.744], ["Te", "2n", 0.2539, 0.5, 0.2571]], "relaxed_in": "r²SCAN+rVV10", "starting_structure": "a calculated one from the Alexandria database"}, "values": {"magnetic_order": "antiferromagnetic", "kind_of_order_is_decided_in_this_method": true, "net_moment_μB_per_formula_unit": 0.0, "site_moments_μB": {"Ce": [1.05, -1.05], "U": [2.77, -2.77]}, "with_spin_orbit": {"sizes_of_spin_moments_μB": {"Ce": 1.05, "U": 2.63}}, "without_it_on_the_same_k_points": {"sizes_of_spin_moments_μB": {"Ce": 1.05, "U": 2.77}}, "list_of_orders": [{"order": "the ground state's order (spins opposed in all of the U–U pairs at 4.55 Å, half of the Ce–Ce pairs at 7.86 Å and half of the Ce–U pairs at 4.55 Å)", "energy_meV_per_magnetic_atom": -29}, {"order": "spins opposed in none of the U–U pairs at 4.55 Å, all of the Ce–Ce pairs at 7.86 Å and all of the Ce–U pairs at 4.55 Å", "energy_meV_per_magnetic_atom": -25}, {"order": "spins opposed in none of the U–U pairs at 4.55 Å, none of the Ce–Ce pairs at 7.86 Å and half of the Ce–U pairs at 4.55 Å", "energy_meV_per_magnetic_atom": -23}, {"order": "parallel spins", "energy_meV_per_magnetic_atom": 0}, {"order": "Ce opposed to U (spins opposed in none of the U–U pairs at 4.55 Å, none of the Ce–Ce pairs at 7.86 Å and all of the Ce–U pairs at 4.55 Å)", "energy_meV_per_magnetic_atom": 3.8}]}, "ground_state": {"method": "r²SCAN+rVV10", "program": "dft", "energy_above_hull_meV_per_atom": 0}, "notes_on_the_results": {"notes": ["By their coarse meshes of k-points, the list's energies can be several meV off.", "U spins are opposed in all of the U–U pairs at 4.55 Å. Ce spins are opposed in all of the Ce–Ce pairs at 4.55 Å.", "This is the lowest state found from ten collinear starts. The list's distances and energies, per Ce or U atom, are from rougher runs with fewer k-points, on the structure relaxed from parallel spins. With the full k-points, and relaxed only where that promised a gain, this state lies 29 meV per Ce or U atom below parallel spins. Relaxing this order promised next to no gain, so its structure is the one to which the parallel start relaxed. The list leaves out further states, from −19.5 up.", "The ground state's band edges weren't searched for again with spin–orbit coupling, so its gap with that may be too wide."]}}